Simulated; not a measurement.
{"formula": "PdSe", "space_group": "P4_2/m", "property": "phonon-limited electrical resistivity", "method": {"name": "An attempt at harmonic phonons and their coupling to the electrons by linear response in r²SCAN, without spin–orbit coupling, and then at the Boltzmann equation, whose result our own script scales to the converged plasma energy", "program": "dft"}, "notes": ["The DFT code relaxed the crystal again in r²SCAN, where its volume is the same. Linear response gave its harmonic phonons and their coupling to the electrons, on a mesh that stands for a supercell 12 Å wide. The electrons' smearing of 0.4 eV, with which the phonons were calculated, can hide a weak charge-density wave. For the sums over the Fermi surface, the phonons and their coupling were interpolated onto a much denser mesh."], "caution": "Some of these results are doubtful; see the notes after them.", "values": {"resistivity_300K_microohm_cm": null}, "structure": {"cell": {"a": 6.789, "c": 6.96}, "sites": [["Pd", "2c", 0, 0.5, 0], ["Pd", "2e", 0, 0, 0.25], ["Pd", "4j", 0.4683, 0.2599, 0], ["Se", "8k", 0.1935, 0.3077, 0.229]], "relaxed_in": "r²SCAN", "starting_structure": "a calculated one from the Materials Project"}, "ground_state": {"method": "r²SCAN", "program": "dft", "energy_above_hull_meV_per_atom": 0, "magnetic_order": "none"}, "notes_on_the_results": {"notes": ["No value is given. It is a semimetal or a poor metal, with a plasma energy of 0.5 eV in r²SCAN, whose few carriers depend too much on the functional and the mesh.", "The run's numbers follow all the same. They may be far off.", "By the Boltzmann equation, phonons give a perfect crystal 126 μΩ cm at 300 K, as the inverse of its mean conductivity. It is 122 in the plane of a and b, and 135 along c.", "Carriers, in r²SCAN: a plasma energy of 0.46 eV, 0.06 states per eV per atom at the Fermi level, and a root mean square speed of 0.17 × 10⁶ m/s. The plasma energy is a root mean square over directions. It is 0.447 in the plane of a and b, and 0.475 along c.", "Scattering: λ = 0.06, and λ_tr = 0.05 with each collision counted by how much it turns the current. Half of λ_tr comes from phonons under 15.5 meV. The lifetime, by Drude's formula, is 187 fs.", "In μΩ cm, the resistivity is 1207 λ_tr over the square of the plasma energy in eV, times 0.96 for how fully 300 K excites the phonons, and times 0.44 for the rest: the current favours the states that scatter least, and the bands change within kT of the Fermi level. With only the temperature and the phonons' excitation changed, as in Ziman's formula, it rises by 0.363% per K at 300 K, and falls to 20 μΩ cm at 77 K, where that formula errs high. Half of the resistivity at 77 K comes from phonons under 12.6 meV.", "The mean free path, weighted by the current, is 74.7 nm. A square wire 8 nm wide along c, the best of three directions at right angles, would have 900 μΩ cm, if its walls scatter every electron diffusely. Wires in other directions may differ: in our two tests on cubic metals, they gave up to 7% more in NiAl, and about twice as much in ReO₃.", "By Drude's formula, the resistivity is scaled from the plasma energy on the Fermi surface's mesh to the converged one. The mean free path isn't scaled, and its change with the mesh isn't given. With an eighth of the points on the mesh for the Fermi surface, the resistivity comes out 16% higher, and changes by up to 17% along single directions, and the wire's differs by 8%. That is usually mostly the coarser mesh's own error, and no error bar. The density of states on the mesh for the Fermi surface is 13% above the converged one, so λ is probably about as much too high. The figure that is given for the states at the Fermi level is the converged one, and not the mesh's. The phonons' own mesh wasn't refined. At q = (0, 0, 0.5), q = (0.5, 0, 0) and q = (0.5, 0.5, 0.5) in the reciprocal axes of the cell that is given, where a distortion would double the primitive cell, the phonons are merely interpolated, so an instability there could be missed.", "The remaining notes are on the crystal's structure and ground state.", "The ground state's bands, in r²SCAN, touch or overlap only slightly, and that functional can close a real gap."], "on_the_method": {"known_error": "In our tests it gave 0.35 to 1.6 times the measured resistivities of 37 compounds, and typically 0.85 times. Those runs had passed the checks that this one failed."}}, "run_times": {"this_property": ["r²SCAN single point (16 atoms, 36 k-points): 12 s on 4 vCPUs (AMD EPYC).", "r²SCAN single point (16 atoms, 250 k-points): 13 s on 16 vCPUs (AMD EPYC).", "r²SCAN relaxation (16 atoms, 128 k-points, 2 steps): 14 s on 16 vCPUs (AMD EPYC).", "r²SCAN DFPT electron–phonon coupling with its ground state, Boltzmann resistivity and Eliashberg equations (16 atoms, 108 k-points, 4-point q-mesh, 2,048-point fine k- and q-mesh): 78 min on 60 vCPUs (AMD EPYC).", "Together these used 78 vCPU-hours."]}}